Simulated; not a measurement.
{"formula": "Li2AgBrCl2", "space_group": "Cmc2_1", "property": "refractive index and optical absorption", "method": {"name": "r²SCAN by independent particles, moved to HSE06's gap, without excitons, local fields, phonons or spin–orbit coupling", "program": "dft", "known_error": "In our tests on 54 crystals with direct gaps over 1.2 eV, it missed the refractive index measured below the gap by 3% on average, while Abbe numbers were about a quarter too high, and absorption near the edge was often only half the measured."}, "notes": ["The onsets rest on HSE06's gap, which is too narrow in such halides, and leave out excitons, which lower a real edge and so take back part of that error. In our tests on five, that gap lay from 1.5 eV under the measured edge of absorption to 0.3 above it.", "The remaining notes are on the crystal's structure and ground state.", "r²SCAN puts Cu's and Ag's filled d levels too high, so such a compound's gap is typically 1 to 2 eV too narrow, and can close."], "structure": {"cell": {"a": 12.43, "b": 7.02, "c": 6.453}, "sites": [["Li", "8b", 0.1776, 0.157, 0], ["Ag", "4a", 0, 0.3148, 0.4668], ["Br", "4a", 0, 0.3054, 0.8937], ["Cl", "8b", 0.1816, 0.1551, 0.3656]], "relaxed_in": "r²SCAN", "starting_structure": "a calculated one from the Alexandria database"}, "values": {"refractive_index_at_long_wavelengths": 1.72, "electronic_permittivity": 2.95, "refractive_index_at_589_nm": 1.75, "refractive_index_at_589_nm_by_polarisation": {"along a": 1.73, "along b": 1.75, "along c": 1.76}, "birefringence_at_long_wavelengths": 0.018, "birefringence_at_589_nm": 0.023, "abbe_number": 36, "onset_of_direct_absorption_at_1_per_μm_eV": 4.71, "onset_above_band_gap_eV": 0.3, "onset_of_direct_absorption_at_10_per_μm_eV": 5.46, "direct_absorption_at_589_nm_per_μm": 0, "efficiency_of_an_ideal_solar_cell_0.5_μm_thick_by_direct_absorption_percent": 0.0}, "ground_state": {"method": "r²SCAN", "program": "dft", "energy_above_hull_meV_per_atom": 35, "magnetic_order": "none"}, "notes_on_the_results": {"notes": ["Every transition is moved up by 0.92 eV, which makes the least direct gap 4.63 eV, as in HSE06. The band gap in HSE06 is 4.41 eV, and without phonons nothing is absorbed between the two.", "The transition across r²SCAN's least direct gap, at Γ, is weak: its Kane energy 2|p|²/m is 0.91 eV, as a mean over polarisations (0.00 along a, 2.7 along b and 0.00 along c). The first transition at that point whose mean Kane energy is 1 eV or more lies 0.11 eV higher.", "Some polarisation reaches 1 per μm at 4.65 eV, and at 4.76 eV all of them do, a spread of 0.12 eV. By axis, it is first reached at 4.74 eV along a, 4.65 eV along b and 4.76 eV along c.", "Up to 12 eV, the mean ε₂, smoothed by 0.1 eV, has peaks of 1.1 at 5.9 eV, 1.6 at 6.8 eV and 4.6 at 10.7 eV."]}, "run_times": {"this_property": ["HSE06 single point with band energies (12 atoms, 3×3×3 k-mesh, bands at 7 k-points): 30 s on 16 vCPUs (Intel Xeon).", "r²SCAN single point with independent-particle optics (12 atoms, 72 k-points, 36-point k-mesh for the optics, 99 bands, k·p interpolation between the k-points): 69 s on 4 vCPUs (Intel Xeon).", "r²SCAN single point with independent-particle optics (12 atoms, 72 k-points, 1 k-point for the optics, 27 empty bands): 29 s on 4 vCPUs (Intel Xeon).", "Together these used 15 vCPU-minutes."]}}